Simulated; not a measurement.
{"formula": "Sn3As4", "space_group": "P-43m", "property": "band gap under pressure", "method": {"name": "r²SCAN+rVV10, from cells of slightly less and more volume with the shape and atoms relaxed, at 0 K", "program": "dft", "known_error": "In our tests of r²SCAN on nine mostly stiff crystals without moments, the gap's dE/d ln V was on average 1.0 eV from the measured one and its dE/dP 7 meV per GPa, though a soft crystal's error per GPa can be many times that."}, "notes": ["The slopes leave out spin–orbit coupling, which can change them."], "caution": "Some of these results are doubtful; see the notes after them.", "structure": {"cell": {"a": 5.777}, "sites": [["Sn", "3c", 0, 0.5, 0.5], ["As", "4e", 0.2141, 0.2141, 0.2141]], "relaxed_in": "r²SCAN+rVV10", "starting_structure": "a calculated one from the Materials Project"}, "values": {"gap_slope_with_pressure_meV_per_GPa": null, "gap_slope_with_log_volume_eV": null, "least_direct_gap_slope_with_log_volume_eV": null, "hydrostatic_bulk_modulus_GPa": 44.9}, "ground_state": {"method": "r²SCAN+rVV10", "program": "dft", "energy_above_hull_meV_per_atom": 14, "band_gap_eV": 0.83, "band_gap_with_spin_orbit_eV": 0.81, "magnetic_order": "none"}, "notes_on_the_results": {"notes": ["With 2% less and more volume (steps of 0.02 in ln V), and the shape and atoms relaxed, the pressure changes by +0.94 and −0.86 GPa, which is a bulk modulus of 44.9 GPa.", "The r²SCAN+rVV10 gap changes by −12 meV when squeezed and by −66 meV when stretched. Those make no single slope. The squeezed side alone gives a dE/d ln V of 0.61 eV and the stretched side −3.32, and neither counts as a result.", "The least direct gap changes by +10 meV when squeezed and by −86 meV when stretched. Those make no single slope. The squeezed side alone gives a dE/d ln V of −0.48 eV and the stretched side −4.28, and neither counts as a result.", "The remaining notes are on the crystal's structure and ground state.", "At its size, the gap in r²SCAN+rVV10 is typically 20 to 40% too narrow, by our tests, and can be under half the real one."]}, "run_times": {"this_property": ["r²SCAN+rVV10 relaxation in a fixed cell, 3 runs (7 atoms, 256 k-points): from 16 s (2 steps) to 21 s (3 steps) on 4 vCPUs (AMD EPYC), summing to 55 s.", "r²SCAN+rVV10 single point with band energies, 3 runs (7 atoms, bands at 28 k-points): from 13 s (108 k-points) to 15 s (128 k-points) on 4 vCPUs (AMD EPYC), summing to 42 s.", "Together these used 6.5 vCPU-minutes."]}}